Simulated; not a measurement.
{"material": "amorphous B₄₀N₂₉C₂₆H₅ at 2.965 g/cm³", "nominal_atomic_percent": {"B": 40.0, "C": 26.0, "H": 5.0, "N": 29.0}, "how_its_cells_were_made": "Learned potentials (NEPs) cooled 6 melts of about 104 atoms (starting temperature 4000 K) at 8.8 to 140 K/ps, at the stated density. Of several coolings of each, the amorphous one of lowest energy was annealed by the learned potential PET-MAD. The amorphous ones were 6 from NEP89. VASP, in r²SCAN+rVV10 without spin, then relaxed each glass's atoms at 0 K. Springs hindered gas molecules from forming while it was hot. The density is an input. So fast a quench leaves far more dangling bonds than a real film has, and the composition may really crystallise or unmix.", "cell": "Number 5 of 6. One cell's values scatter about the glass's.", "atoms_in_the_cell": {"B": 41, "C": 27, "H": 5, "N": 30}, "structure": {"method": "A learned potential's quench, last relaxed in r²SCAN+rVV10 by our DFT code.", "cubic_cell_side_angstrom": 8.742, "positions_angstrom": {"B": [[5.23, 8.66, 8.4], [3.74, 6.93, 6.1], [0.33, 7.15, 2.32], [5.23, 5.29, 5.24], [6.45, 8.0, 1.86], [2.49, 2.29, 4.79], [2.64, 4.24, 1.53], [0.51, 4.77, 1.54], [7.81, 1.26, 0.05], [3.3, 5.03, 7.96], [1.1, 0.18, 3.43], [3.71, 0.28, 1.35], [5.71, 6.21, 0.12], [8.08, 1.14, 4.96], [8.73, 6.92, 4.9], [5.02, 0.69, 6.38], [1.25, 4.61, 4.74], [0.3, 0.02, 6.97], [3.7, 2.06, 8.25], [1.01, 2.55, 8.51], [3.21, 7.66, 7.75], [0.79, 2.44, 5.96], [3.59, 0.01, 4.19], [2.12, 8.45, 5.59], [4.86, 6.21, 2.82], [7.88, 3.5, 7.02], [7.53, 3.57, 0.76], [7.06, 5.73, 1.98], [3.59, 4.52, 4.06], [4.32, 2.87, 2.74], [0.68, 3.12, 3.12], [1.39, 6.55, 6.99], [5.95, 1.69, 0.86], [2.44, 6.65, 3.85], [0.75, 8.4, 0.71], [7.89, 5.53, 7.88], [6.27, 7.23, 6.55], [4.92, 4.1, 7.25], [2.84, 6.74, 1.25], [5.88, 2.51, 2.46], [5.09, 4.26, 0.98]], "C": [[6.94, 2.19, 4.85], [5.46, 7.7, 3.09], [1.14, 0.68, 1.91], [3.38, 2.51, 6.15], [7.67, 4.57, 4.58], [7.96, 3.76, 3.3], [5.1, 0.43, 4.73], [3.55, 3.51, 7.33], [5.57, 1.7, 4.99], [2.91, 0.03, 6.88], [2.37, 1.01, 1.19], [7.06, 3.53, 5.62], [6.0, 8.06, 4.34], [8.63, 2.46, 0.74], [0.29, 1.92, 2.06], [3.8, 7.69, 0.45], [2.32, 1.9, 0.15], [7.18, 7.58, 5.19], [3.7, 1.24, 6.86], [1.27, 7.03, 1.09], [4.06, 8.28, 2.78], [1.09, 5.69, 0.43], [4.64, 2.8, 5.27], [6.86, 0.77, 1.67], [5.57, 3.88, 5.88], [7.08, 2.54, 3.36], [7.82, 1.39, 2.71]], "H": [[7.46, 8.53, 5.66], [7.12, 1.73, 7.87], [7.44, 7.41, 8.24], [1.09, 4.17, 7.19], [6.91, 5.31, 4.34]], "N": [[7.89, 4.55, 2.0], [4.71, 1.17, 0.35], [3.9, 3.71, 1.71], [2.25, 0.78, 4.43], [3.08, 7.49, 4.91], [1.46, 4.09, 2.27], [2.43, 5.22, 4.34], [8.62, 0.06, 8.34], [0.07, 5.36, 5.0], [0.19, 1.18, 6.12], [6.12, 3.13, 1.07], [0.68, 3.22, 7.17], [0.96, 7.28, 3.65], [6.93, 6.57, 7.9], [2.52, 5.27, 0.51], [2.82, 6.24, 7.08], [5.8, 8.57, 7.12], [5.35, 7.56, 0.56], [5.68, 5.53, 1.63], [4.83, 5.07, 8.35], [5.11, 6.48, 6.01], [7.61, 7.0, 2.06], [1.18, 3.09, 4.67], [0.85, 7.62, 6.12], [7.4, 4.22, 8.12], [3.68, 3.03, 4.06], [3.41, 6.82, 2.63], [0.57, 5.79, 7.84], [8.44, 0.63, 3.75], [4.84, 5.18, 3.88]]}}, "density": {"method": "It's an input.", "g_per_cm3": 2.96}, "pressure": {"method": "The static pressure at that density, in r²SCAN+rVV10 by our DFT code.", "known_error": "It was within 1.5 GPa of VASP's in 19 films. It depends on the quench, and isn't a prediction of a deposited film's stress.", "caution": "Some of these results are doubtful; see the notes after them.", "gpa": 19.7, "notes_on_the_results": {"caution": ["At this density the quenched network is strongly compressed, so the values below aren't those of a film that is free of stress."]}}, "thermal_conductivity": {"method": "Calculated by the harmonic theory of Allen and Feldman, in r²SCAN+rVV10 without spin, by our plane-wave PAW DFT code. That relaxed the cell's atoms again at its volume, to 0.003 eV/Å, and found its force constants by perturbation theory, at 500 eV and the k-point (¼, ¼, ¼). They were interpolated to 4×4×4 wavevectors, with the long-ranged forces of the Born charges. A mode's diffusivity sums its couplings to the others by the heat flux, and we gave that sum's delta function a Gaussian's standard deviation of 2.7 meV, which is four spacings of the lower half of the modes. The modes have Bose–Einstein statistics, and the structure is frozen at every temperature. Anharmonicity, the long free paths of sound waves, any electrons' heat and a film's interfaces are left out.", "known_error": "It failed its check, and can read far too low. For 17 films of silicon nitride, silicon and carbon at room temperature, it gave a median 0.7 of the measured value, and 0.4 to 1.0 for eight in ten. It told them apart no better than one constant does. Hydrogenated silicon came out at a third of the measured value, and a bulk diamond-like carbon at under a tenth. Three carbon films read 0.8 to 1.5 at room temperature, and 0.4 to 0.9 at 100 K.", "cautions": ["Some of these results are doubtful; see the notes after them."], "at_300_k_w_per_m_k": 1.94, "along_x_y_and_z_at_300_k_w_per_m_k": [2.04, 1.88, 1.91], "by_temperature_w_per_m_k": {"100 K": 0.458, "150 K": 0.866, "200 K": 1.27, "250 K": 1.64, "300 K": 1.94, "400 K": 2.4, "500 K": 2.7, "600 K": 2.9}, "notes_on_the_results": {"cautions": ["In this cell, halving or doubling the Gaussian changes the value at 300 K by 11%.", "In this cell, halving or doubling the Gaussian changes the value at 100 K by 34%."]}}, "dielectric_response": {"method": "Perturbation theory in r²SCAN+rVV10 by our DFT code, on a shifted 2×2×2 mesh, with the ions' part from the harmonic modes at Γ. One soft mode can dominate that part in a cell.", "known_error": "These weren't checked against measurements, and defect levels in a quenched cell's gap can inflate them. In 16 cells the electronic constant was a median 7% above that of a method in VASP, and the static one 11%.", "electronic_dielectric_constant": 6.68, "static_dielectric_constant": 10.2, "mean_born_charges_e": {"B": 1.86, "C": -0.49, "H": 0.11, "N": -2.11}}, "run_times": ["r²SCAN+rVV10 relaxation, perturbation theory with a field and Allen–Feldman sums in our DFT code (103 atoms): 366 s on 16 vCPUs (AMD EPYC)."]}